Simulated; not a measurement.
{"formula": "Ba2LuNbO6", "space_group": "Fm-3m", "property": "refractive index and optical absorption", "method": {"name": "r²SCAN by independent particles, moved to HSE06's gap, without excitons, local fields, phonons or spin–orbit coupling", "program": "dft", "known_error": "In our tests on 54 crystals with direct gaps over 1.2 eV, it missed the refractive index measured below the gap by 3% on average, while Abbe numbers were about a quarter too high, and absorption near the edge was often only half the measured."}, "notes": ["r²SCAN puts lutetium's filled 4f level too high, so it may form the valence top here or mix into it, where a real crystal's doesn't.", "The onsets share the error of HSE06's gap. In our tests on 35 oxides of early transition metals to which it gave over 4 eV, HSE06's gap was always wider than the measured one, mostly an edge of absorption, by 1.0 eV on average.", "Coordinates of k are in the reciprocal axes of the conventional cell.", "The remaining notes are on the crystal's structure and ground state.", "In a wide-gap oxide of Ti, V, Nb, Ta, Mo or W, the gap in r²SCAN is typically 0 to 15% below the measured edge of absorption, by our tests."], "structure": {"cell": {"a": 8.386}, "sites": [["Ba", "8c", 0.25, 0.25, 0.25], ["Lu", "4a", 0, 0, 0], ["Nb", "4b", 0.5, 0.5, 0.5], ["O", "24e", 0.2619, 0, 0]], "relaxed_in": "r²SCAN", "starting_structure": "a calculated one from the Materials Project"}, "values": {"refractive_index_at_long_wavelengths": 2.08, "electronic_permittivity": 4.31, "refractive_index_at_589_nm": 2.13, "abbe_number": 30, "onset_of_direct_absorption_at_1_per_μm_eV": 4.53, "onset_above_band_gap_eV": 0.0, "onset_of_direct_absorption_at_10_per_μm_eV": 4.74, "direct_absorption_at_589_nm_per_μm": 0, "efficiency_of_an_ideal_solar_cell_0.5_μm_thick_by_direct_absorption_percent": 0.0}, "ground_state": {"method": "r²SCAN", "program": "dft", "energy_above_hull_meV_per_atom": 0, "magnetic_order": "none"}, "notes_on_the_results": {"notes": ["Every transition is moved up by 1.06 eV, which makes the least direct gap 4.53 eV, as in HSE06. That is also its band gap.", "The transition across r²SCAN's least direct gap, at a point near k = (0.13, 0, 0), is weak: its Kane energy 2|p|²/m is 0.65 eV, as a mean over polarisations. That is summed over the 2 transitions within about 0.03 eV of the lowest. The first transition at that point whose mean Kane energy is 1 eV or more lies 0.87 eV higher.", "Up to 12 eV, the mean ε₂, smoothed, has peaks of 6.3 at 6.3 eV, 5.6 at 8.7 eV, 5.6 at 9.4 eV and 5.2 at 10.9 eV."]}, "run_times": {"this_property": ["HSE06 single point with band energies (10 atoms, 4×4×4 k-mesh, bands at 1 k-point): 12 s on 16 vCPUs (AMD EPYC).", "r²SCAN single point with independent-particle optics, 2 runs (10 atoms, 5×5×5 k-mesh): 8 s (1 k-point for the optics, 37 empty bands) and 90 s (52 empty bands) on 4 vCPUs (AMD EPYC).", "Together these used 9.7 vCPU-minutes."]}}